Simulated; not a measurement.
{"material": "amorphous SiO₂/largely crystalline HfO₂ with an oxide layer of 50% V and 50% Y, at 3.6×10¹⁴ cations/cm²", "family": "thinner and thicker dipole layers between amorphous silica and largely crystalline hafnia", "design": {"dopant": "V", "codopant": "Y", "share": 50, "cations": 4}, "added_cations_1e14_per_cm2": {"V": 1.81, "Y": 1.81}, "method": "Learned potentials made this structure. NEP89 quenched the two films, and PET-MAD relaxed them, and then, with every mass set to 25 u, melted the middle of the stack at 5000 K, held it at 3200 K for 4.5 ps, cooled it to 1400 K in 9 ps and then to 100 K, and relaxed it. r²SCAN at 500 eV (PAW, Γ point, dipole correction) then relaxed it for up to 12 steps, towards 0.12 eV/Å. Atoms tagged 0 stayed where the potentials put them, and those tagged 2 moved as one body. The undoped stacks' and crystalline oxides' values were calculated beforehand in the DFT code, with the same PAW files. A threshold shift is the vacuum step of a blank, which is the same stack with a layer of HfO₂, less this stack's. The blank's layer has as many cations as this one. What HSE06 adds to the blank is taken from a blank with eight. No cell was tested for whether bonds still join the silica to the hafnia.", "check_against_measurements": "At this dose the method failed its check. With La, Al and Y, mean shifts from the blank were 0.165 V off, where predicting no shift gives 0.166, though the three came out in the measured order. From the stack with no layer, which wasn't the check's zero, they were 0.05 V off. The measured values were interpolated or scaled from other doses, and the other elements and quantities are unchecked at this one. No measured shift was compared for V. Measured with Y alone, in other stacks: −0.14 V for 0.1 nm of its oxide, and −0.22 V for 0.7 nm (Zheng et al., IEEE Transactions on Electron Devices, 2022).", "limits": "There is no silicon channel, gate metal or fixed charge, and the layer was put at the interface by hand. The potentials have no explicit long-range electrostatics. PET-MAD's energies favour large dipoles more than r²SCAN's do, so it probably exaggerates differences between layers. The slab's free faces can set its gap. The melt's height is fixed by an assumed volume for each oxide, which the added thickness mostly repeats.", "note": "This is one small glass. Its step scatters from glass to glass by 0.6 to 1.2 V, depending on the layer, so only the mean of many is a prediction. A state's shares are as the DFT code divides it among the atoms, and another division would give other shares.", "zero_of_the_shifts": "The blank only adds HfO₂ to HfO₂, which should shift nothing, yet its vacuum step lies 0.21 ± 0.05 V from that of the stack with no layer, for an unknown cause. So the zero of these shifts is unsure by about that much, and those from the blank were mostly more negative than the measured ones. This layer's mean shift is negative from the blank and positive from the stack with no layer, so the calculation doesn't show which way it moves a threshold.", "threshold_shift_of_all_cells_V": {"mean": -0.202, "standard_error": 0.075, "cells": 128, "mean_from_the_stack_with_no_layer": 0.011}, "r2SCAN": {"vacuum_step_hafnia_less_silica_eV": -1.492, "slab_gap_eV": 2.276, "highest_filled_state_shares": {"O": 0.94, "Si": 0.01, "Hf": 0.03, "V": 0.0, "Y": 0.02}, "lowest_empty_state_shares": {"O": 0.27, "Si": 0.0, "Hf": 0.03, "V": 0.69, "Y": 0.0}, "threshold_shift_V": 0.303, "largest_force_left_eV_per_angstrom": 0.052, "dopants": {"V": {"effective_coordination_number": 3.9, "oxygen_bond_angstrom": 1.698, "share_of_its_oxygens_on_Si": 0.14, "share_of_its_oxygens_on_Hf": 0.57}, "Y": {"effective_coordination_number": 4.67, "oxygen_bond_angstrom": 2.205, "share_of_its_oxygens_on_Si": 0.64, "share_of_its_oxygens_on_Hf": 0.45}}, "Si_O_Si_bridges": 42, "oxygens_on_one_Si": 12, "O_O_bonds": 0}, "structure_from_the_learned_potentials": {"cell_angstrom": [10.5, 10.5, 28.0], "elements": "O O Si O O O O O O O Si O O O Si Si O O Si Si O O Si Si O O Si O Si Si O Si Si Si Si Si O Si Si O Si O Si O O O O O Si O O O O O O Si O O O O O O O Si O O Si O O O O O O Hf Hf Hf O O O Hf O O O O O Hf O O O Hf Hf Hf O O O Hf O O O O O Hf O O O O O O O Hf O O O O Hf O Hf O O Hf Hf O O O Hf O O O O O Hf O Hf Hf Hf Hf O Hf O O O Hf O Hf O O O O V Y O O V O Y O", "tags": "101000101101001011110110100000111000111111111010111100001000001000010111221122212111221111121222212112122121221211111212211122222221111211122221111111111111", "positions_angstrom": [[8.627, 8.688, 10.045], [10.096, 2.97, 6.046], [0.198, 0.823, 11.008], [10.276, 7.886, 8.169], [8.275, 9.634, 7.526], [0.673, 5.413, 7.287], [8.068, 4.281, 10.448], [6.567, 9.819, 5.381], [1.056, 6.418, 9.742], [9.584, 1.885, 10.429], [7.968, 6.648, 6.395], [10.438, 6.747, 14.283], [10.433, 0.871, 7.59], [6.603, 4.826, 8.387], [8.736, 9.261, 11.548], [10.237, 1.318, 6.036], [2.198, 5.562, 17.056], [9.81, 8.978, 17.281], [4.874, 2.661, 11.759], [1.443, 5.144, 10.638], [8.426, 7.992, 5.539], [3.438, 2.432, 11.082], [3.709, 2.671, 14.749], [3.906, 7.888, 7.945], [4.061, 6.873, 11.963], [9.047, 0.356, 5.411], [1.273, 0.52, 8.421], [5.052, 3.951, 6.565], [8.095, 9.594, 5.913], [8.754, 8.41, 8.477], [1.952, 8.609, 16.986], [5.019, 7.595, 10.878], [3.054, 2.818, 9.572], [2.573, 0.771, 5.881], [4.541, 2.48, 7.016], [5.128, 10.182, 6.046], [8.122, 2.548, 13.356], [6.226, 1.634, 19.302], [6.139, 10.336, 12.273], [7.654, 10.398, 11.73], [6.587, 4.879, 10.059], [5.57, 8.94, 11.626], [2.659, 6.964, 12.814], [2.579, 4.37, 9.732], [1.81, 5.726, 12.092], [2.347, 10.496, 7.317], [4.659, 2.973, 13.387], [4.578, 6.407, 7.796], [9.441, 3.483, 10.052], [0.149, 4.2, 10.854], [6.151, 6.425, 10.488], [5.613, 3.872, 10.95], [7.896, 7.128, 7.964], [5.435, 1.147, 6.728], [3.135, 2.264, 6.22], [9.962, 4.317, 7.008], [5.562, 1.219, 11.628], [4.354, 2.448, 8.622], [2.32, 7.533, 7.706], [6.473, 6.124, 6.038], [8.878, 5.3, 6.285], [1.109, 0.936, 5.2], [4.25, 8.18, 9.53], [0.96, 6.769, 8.181], [9.624, 3.639, 8.455], [4.681, 8.892, 6.931], [5.628, 5.337, 7.188], [1.83, 1.97, 8.97], [3.78, 10.468, 5.122], [10.108, 10.046, 11.905], [8.256, 5.42, 13.291], [0.821, 10.34, 9.793], [5.782, 5.612, 20.868], [7.037, 2.11, 22.449], [8.499, 7.315, 17.483], [8.477, 3.468, 17.52], [8.505, 5.614, 21.054], [5.783, 2.111, 20.867], [5.745, 0.361, 22.824], [3.361, 7.325, 17.599], [5.743, 7.367, 22.823], [2.598, 2.026, 17.356], [1.221, 1.422, 12.046], [8.574, 8.09, 12.653], [0.49, 3.863, 22.815], [9.622, 7.363, 21.342], [4.798, 2.888, 15.979], [4.899, 0.665, 19.135], [6.856, 2.978, 18.669], [2.69, 0.072, 16.653], [0.757, 8.9, 18.689], [7.039, 9.109, 22.449], [9.715, 3.957, 19.172], [3.258, 2.113, 21.063], [5.786, 9.108, 20.866], [9.62, 3.862, 21.341], [0.491, 0.362, 22.816], [7.643, 5.35, 17.742], [8.507, 9.112, 21.055], [4.535, 4.006, 19.18], [4.403, 9.147, 17.254], [4.369, 7.365, 21.353], [1.125, 0.072, 15.554], [8.187, 7.361, 22.872], [2.932, 3.863, 22.875], [4.601, 7.393, 19.226], [5.744, 3.865, 22.824], [10.007, 2.038, 17.405], [8.184, 3.863, 22.868], [1.782, 9.111, 22.449], [7.684, 1.56, 16.623], [0.49, 7.362, 22.816], [1.908, 7.188, 19.046], [7.346, 9.198, 17.243], [5.94, 5.62, 18.762], [2.559, 3.742, 15.149], [0.981, 1.957, 18.737], [0.533, 5.607, 20.859], [3.34, 1.085, 14.722], [1.783, 5.61, 22.448], [7.039, 5.613, 22.449], [9.811, 7.227, 19.154], [10.17, 5.645, 16.893], [7.3, 0.408, 19.158], [9.62, 0.363, 21.343], [3.255, 9.115, 21.063], [2.931, 0.363, 22.878], [3.256, 5.614, 21.062], [0.53, 2.11, 20.861], [8.186, 0.361, 22.87], [4.371, 0.363, 21.354], [9.967, 0.269, 19.258], [8.733, 0.19, 17.628], [5.893, 9.171, 18.639], [3.462, 3.889, 17.459], [4.372, 3.865, 21.352], [1.833, 3.84, 18.852], [1.219, 5.344, 15.236], [2.64, 6.444, 14.373], [0.532, 9.108, 20.861], [8.503, 2.112, 21.055], [1.784, 2.112, 22.447], [2.93, 7.363, 22.876], [0.662, 5.514, 18.682], [10.417, 3.932, 14.402], [7.91, 3.882, 15.552], [7.016, 7.423, 18.887], [1.896, 0.095, 18.622], [8.831, 6.945, 13.942], [1.632, 10.41, 13.505], [4.695, 5.717, 17.206], [6.095, 10.498, 13.864], [8.756, 3.904, 14.078], [2.132, 8.471, 12.791], [6.553, 1.836, 14.85], [8.086, 7.239, 15.41]]}, "structure_after_r2SCAN": {"cell_angstrom": [10.5, 10.5, 28.0], "elements": "O O Si O O O O O O O Si O O O Si Si O O Si Si O O Si Si O O Si O Si Si O Si Si Si Si Si O Si Si O Si O Si O O O O O Si O O O O O O Si O O O O O O O Si O O Si O O O O O O Hf Hf Hf O O O Hf O O O O O Hf O O O Hf Hf Hf O O O Hf O O O O O Hf O O O O O O O Hf O O O O Hf O Hf O O Hf Hf O O O Hf O O O O O Hf O Hf Hf Hf Hf O Hf O O O Hf O Hf O O O O V Y O O V O Y O", "tags": "101000101101001011110110100000111000111111111010111100001000001000010111221122212111221111121222212112122121221211111212211122222221111211122221111111111111", "positions_angstrom": [[8.643, 8.652, 10.042], [10.096, 2.97, 6.046], [0.216, 0.795, 10.984], [10.276, 7.886, 8.169], [8.275, 9.634, 7.526], [0.673, 5.413, 7.287], [8.106, 4.238, 10.426], [6.567, 9.819, 5.381], [1.067, 6.392, 9.745], [9.6, 1.841, 10.39], [7.968, 6.648, 6.395], [10.64, 6.501, 14.104], [10.433, 0.871, 7.59], [6.603, 4.826, 8.387], [8.81, 9.179, 11.548], [10.237, 1.318, 6.036], [2.454, 5.158, 16.808], [10.088, 8.528, 16.956], [4.98, 2.512, 11.589], [1.464, 5.103, 10.619], [8.426, 7.992, 5.539], [3.476, 2.374, 11.058], [3.924, 2.328, 14.521], [3.906, 7.888, 7.945], [4.152, 6.754, 11.892], [9.047, 0.356, 5.411], [1.273, 0.52, 8.421], [5.052, 3.951, 6.565], [8.095, 9.594, 5.913], [8.754, 8.41, 8.477], [2.23, 8.21, 16.668], [5.078, 7.507, 10.811], [3.058, 2.796, 9.566], [2.573, 0.771, 5.881], [4.541, 2.48, 7.016], [5.128, 10.182, 6.046], [8.423, 2.308, 13.031], [6.526, 1.203, 18.967], [6.175, 10.243, 12.127], [7.736, 10.316, 11.754], [6.636, 4.829, 10.029], [5.671, 8.826, 11.532], [2.784, 6.847, 12.772], [2.6, 4.346, 9.716], [1.887, 5.619, 12.088], [2.347, 10.496, 7.317], [4.908, 2.724, 13.229], [4.578, 6.407, 7.796], [9.469, 3.441, 10.038], [0.178, 4.152, 10.846], [6.223, 6.366, 10.453], [5.668, 3.78, 10.85], [7.896, 7.128, 7.964], [5.435, 1.147, 6.728], [3.135, 2.264, 6.22], [9.962, 4.317, 7.008], [5.628, 1.064, 11.335], [4.354, 2.448, 8.622], [2.32, 7.533, 7.706], [6.473, 6.124, 6.038], [8.878, 5.3, 6.285], [1.109, 0.936, 5.2], [4.265, 8.15, 9.523], [0.96, 6.769, 8.181], [9.624, 3.639, 8.455], [4.681, 8.892, 6.931], [5.628, 5.337, 7.188], [1.821, 1.966, 8.972], [3.78, 10.468, 5.122], [10.168, 9.991, 11.886], [8.546, 5.156, 12.994], [0.839, 10.308, 9.776], [6.09, 5.166, 20.537], [7.345, 1.664, 22.118], [8.775, 6.896, 17.203], [8.774, 3.064, 17.222], [8.813, 5.168, 20.724], [6.091, 1.665, 20.536], [6.053, -0.084, 22.493], [3.645, 6.916, 17.247], [6.051, 6.921, 22.493], [2.861, 1.625, 17.072], [1.24, 1.396, 12.011], [8.697, 7.963, 12.601], [0.798, 3.417, 22.485], [9.929, 6.917, 21.011], [5.026, 2.46, 15.753], [5.199, 0.234, 18.798], [7.156, 2.554, 18.352], [2.965, -0.324, 16.372], [1.05, 8.487, 18.358], [7.347, 8.663, 22.118], [10.013, 3.537, 18.854], [3.565, 1.668, 20.733], [6.093, 8.662, 20.535], [9.927, 3.417, 21.01], [0.799, -0.084, 22.486], [7.93, 4.931, 17.466], [8.815, 8.666, 20.725], [4.841, 3.575, 18.866], [4.696, 8.725, 16.927], [4.677, 6.92, 21.023], [1.279, -0.241, 15.456], [8.494, 6.915, 22.541], [3.239, 3.417, 22.545], [4.893, 6.957, 18.881], [6.051, 3.419, 22.494], [10.295, 1.644, 17.095], [8.492, 3.417, 22.537], [2.09, 8.666, 22.118], [7.989, 1.18, 16.297], [0.797, 6.917, 22.486], [2.213, 6.792, 18.729], [7.636, 8.786, 16.921], [6.211, 5.206, 18.434], [2.833, 3.453, 14.918], [1.265, 1.537, 18.421], [0.841, 5.161, 20.529], [3.436, 0.787, 14.441], [2.091, 5.164, 22.117], [7.346, 5.167, 22.118], [10.113, 6.795, 18.846], [10.451, 5.254, 16.588], [7.608, -0.011, 18.815], [9.928, -0.082, 21.012], [3.563, 8.669, 20.732], [3.238, -0.083, 22.548], [3.563, 5.168, 20.731], [0.838, 1.665, 20.531], [8.494, -0.085, 22.54], [4.679, -0.082, 21.024], [10.265, -0.17, 18.909], [9.043, -0.225, 17.27], [6.187, 8.751, 18.299], [3.713, 3.49, 17.188], [4.679, 3.419, 21.021], [2.12, 3.42, 18.583], [1.459, 5.049, 14.992], [2.879, 6.295, 14.315], [0.84, 8.662, 20.53], [8.811, 1.666, 20.724], [2.092, 1.666, 22.117], [3.237, 6.917, 22.546], [0.963, 5.109, 18.389], [10.733, 3.632, 14.078], [8.238, 3.57, 15.255], [7.303, 7.009, 18.583], [2.212, -0.325, 18.337], [9.038, 6.665, 13.725], [1.652, 10.271, 13.375], [4.972, 5.283, 16.874], [6.059, 10.436, 13.701], [9.075, 3.639, 13.765], [2.226, 8.335, 12.732], [6.835, 1.683, 14.6], [8.231, 6.793, 15.172]]}, "run_times": ["melt and quench of 2 cells with the learned potential PET-MAD, 64 runs (156 atoms): 1,928 to 7,287 s each on 4 vCPUs (AMD EPYC, Intel Xeon).", "r²SCAN relaxation, 128 runs (156 atoms): 80 to 894 s each on 16 vCPUs (AMD EPYC, Intel Xeon).", "HSE06 single point, 4 runs (156 atoms): 507 to 569 s each on 16 vCPUs (AMD EPYC)."]}